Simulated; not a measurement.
{"formula": "HfTiSi", "space_group": "P-62m", "property": "relaxed structure and formation energy", "method": {"name": "r²SCAN", "program": "dft", "known_error": "On alloys and other crystals with few anions or none in our tests, it missed measured formation enthalpies by 0.05 eV per atom and volumes by 1.5% on average. Its competing phases and elements may have used one too. Put on one zero, their energies agreed within 0.13 meV per atom in nine of ten, but about one magnetic run in fifty ended in another state."}, "notes": ["A learned potential took the relaxation's first steps, and DFT finished it. No distortion of lower symmetry was looked for, except any that an order of spins or orbitals brings, so the crystal may be unstable against one.", "The values with spin–orbit coupling rest on a further run, with no atom moved. All the others leave it out.", "The hull is built from a list of measured and predicted phases of these elements, in the same method. Most of those were relaxed by a learned potential and then loosely by DFT, which in a few left the potential's cell as it was.", "In our tests the cohesive energies of 22 transition metals missed by 0.4 eV per atom on average, and a compound carries its elements' errors in proportion.", "The states at the Fermi level are averaged over about 0.1 eV.", "A label such as Si1 counts that element's sites, in the structure's order.", "The formation energy is relative to hcp Hf, ω-Ti (lower in r²SCAN than its usual form) and diamond Si.", "Our list of phases has no other structure of this formula, so none was compared."], "structure": {"cell": {"a": 6.982, "c": 3.646}, "sites": [["Hf", "3f", 0.4058, 0, 0], ["Ti", "3g", 0.7506, 0, 0.5], ["Si", "1a", 0, 0, 0], ["Si", "2d", "1/3", "2/3", 0.5]], "relaxed_in": "r²SCAN", "before_relaxation": {"source": "a calculated one from the Open Quantum Materials Database", "space_group": "P-62m", "cell": {"a": 6.992, "c": 3.658}, "sites": [["Hf", "3f", 0.4055, 0, 0], ["Ti", "3g", 0.7503, 0, 0.5], ["Si", "1a", 0, 0, 0], ["Si", "2d", "1/3", "2/3", 0.5]]}}, "values": {"formation_energy_eV_per_atom": -0.798, "energy_above_hull_meV_per_atom": 0, "cohesive_energy_eV_per_atom": 6.04, "band_gap_eV": 0.0, "states_at_fermi_level_per_eV_per_atom": 0.42, "unenhanced_sommerfeld_coefficient_mJ_per_K2_per_mol_of_atoms": 1.0, "density_g_per_cm3": 8.23, "volume_Å3_per_atom": 17.11, "magnetic_order": "none", "formation_energy_with_spin_orbit_eV_per_atom": -0.798, "band_gap_with_spin_orbit_eV": 0.0, "states_at_fermi_level_with_spin_orbit_per_eV_per_atom": 0.43, "dimensions_of_bonding": 3, "is_polar": false, "nearest_neighbours_Å": {"Ti–Si": 2.52, "Hf–Si": 2.8}, "neighbours": {"Hf": "5 Si (4 at 2.80 and 1 at 2.83 Å), 6 Ti (2 at 3.02 and 4 at 3.07 Å) and 6 Hf (2 at 3.65 and 4 at 3.67 Å)", "Ti": "4 Si (2 at 2.52 and 2 at 2.67 Å), 2 Ti at 3.02 Å and 6 Hf (2 at 3.02 and 4 at 3.07 Å)", "Si1": "6 Ti at 2.52 Å and 3 Hf at 2.83 Å", "Si2": "3 Ti at 2.67 Å and 6 Hf at 2.80 Å"}, "shortest_distances_of_other_pairs_Å": {"Si–Si": 3.65}, "lowest_mixture_of_other_formulas": [{"formula": "Hf3Ti2Si3", "space_group": "P6_3/mcm", "share_of_atoms": 0.889, "formation_energy_eV_per_atom": -0.866, "structure_is_from": "our own calculations"}, {"formula": "Ti", "share_of_atoms": 0.111}], "energy_above_that_mixture_meV_per_atom": -28}, "notes_on_the_results": {"notes": ["The relaxed crystal is itself among the listed phases, one from OQMD.", "No lower state came from starting with parallel or opposed spins."]}, "run_times": {"relaxation_and_ground_state": ["The learned potential PET-MAD, first guess at the structure, which DFT may not use (9 atoms): 11 s on 4 vCPUs (Intel Xeon).", "r²SCAN single point, 9 runs: from 14 s (9 atoms, 250 k-points, light settings) to 62 s (18 atoms, 5×5×5 k-mesh, spin-polarised, light settings) on 4 vCPUs, summing to 4.0 min.", "r²SCAN single point, 3 runs (18 atoms, 180 k-points, spin-polarised, light settings): 30 to 42 s each on 16 vCPUs (AMD EPYC), summing to 1.8 min.", "r²SCAN relaxation (9 atoms, 270 k-points, 5 steps): 29 s on 4 vCPUs (AMD EPYC).", "r²SCAN single point with band energies (9 atoms, 396 k-points, bands at 148 k-points): 13 s on 16 vCPUs (AMD EPYC).", "r²SCAN single point with density of states (9 atoms, 200 k-points, 1,600-point k-mesh for the density of states): 24 s on 4 vCPUs (AMD EPYC).", "r²SCAN+SOC single point with density of states (9 atoms, 200 k-points, 1,600-point k-mesh for the density of states): 39 s on 16 vCPUs (AMD EPYC).", "Together these used 63 vCPU-minutes."]}}